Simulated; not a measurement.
{"formula": "Y2Ag2Sn3", "space_group": "Cmcm", "property": "orbital make-up of the electronic states", "method": {"name": "r²SCAN, with Löwdin's projections of the states", "program": "our DFT code", "known_error": "In our tests on 61 crystals, our DFT code and VASP agreed within 0.05 eV on a centre and 1 point on a share nine times in ten, but another choice of orbitals often changes a share by 10 to 60% of itself, and typically moves a centre by 0.1 eV, or by 0.3 for an early metal's d and 0.7 for a metal's p."}, "notes": ["Our DFT code projects the states on free atoms' orbitals, made orthogonal by Löwdin's method, and our own script averages over energy, so counts and shares are approximate.", "A shell's centre is the mean energy of the middle 80% of its filled states, over all its element's atoms, and its marks are the means around their 10% and 90% points. Its count includes its share of the bonds, so a formally empty shell has one too.", "Energies are from the Fermi level, and states are counted down to −12 eV, or −17 for Y 4d, Sn 5s and Sn 5p. A shell may have gaps between its marks, so its centre is a mean and needn't be a level. Weight in a distant band can pull a mark far out, and the centre too.", "Densities of states are of both spins, and are converged to about 5%, except beside narrow peaks and in dips. Those at the Fermi level are averaged over about 0.1 eV, so beside a steep edge they take in its tail.", "The rest of the states lies in shells that aren't named, such as most elements' outer s, or in no orbital, as between the atoms. Most metals' empty p shells aren't projected on, so their neighbours' counts and shares take in part of that weight.", "The d shell of Y is wide enough to take in part of the neighbours' states, so its weight in the filled states and at the Fermi level can be too high.", "These states are calculated without spin–orbit coupling, which would split Sn 5p.", "The remaining notes are on the crystal's structure and ground state.", "r²SCAN puts grey tin, the reference for Sn, about 0.1 eV per atom too far below white tin, the metal (against the real difference in Mehl et al., arXiv:2010.07168). So a metal's formation energy can be about 0.1 eV too high for each Sn atom, as our fit to measured intermetallics also finds, with a wide scatter. That changes its energy above the hull only where elemental Sn is a competing phase."], "values": {"filled_shells": {"Y 4d": {"electrons_per_atom": 2.1, "centre_eV": -2.37, "lower_mark_eV": -7.0, "upper_mark_eV": -0.6}, "Ag 4d": {"electrons_per_atom": 9.8, "centre_eV": -5.7, "lower_mark_eV": -6.5, "upper_mark_eV": -4.6}, "Sn 5s": {"electrons_per_atom": 1.4, "centre_eV": -8.07, "lower_mark_eV": -10.0, "upper_mark_eV": -3.3}, "Sn 5p": {"electrons_per_atom": 3.1, "centre_eV": -3.12, "lower_mark_eV": -6.6, "upper_mark_eV": -1.1}}, "states_at_the_fermi_level_per_eV_per_atom": 0.27, "mean_states_per_eV_per_atom_in_ranges_from_the_fermi_level": {"−1.5 to 0 eV": 0.35, "−0.3 to 0 eV": 0.19, "0 to 0.3 eV": 0.43, "0 to 1.5 eV": 0.49}, "shares_at_the_fermi_level_percent": {"Y 4d": 50, "Sn 5p": 34, "Ag 4d": 4, "Sn 5s": 3, "the rest": 8}, "states_at_the_fermi_level_per_eV_per_atom_of_its_element": {"Y 4d": 0.47, "Ag 4d": 0.04, "Sn 5s": 0.019, "Sn 5p": 0.21}}, "structure": {"cell": {"a": 4.635, "b": 19.84, "c": 7.359}, "sites": [["Y", "4c", 0, 0.0423, 0.25], ["Y", "4c", 0, 0.8445, 0.25], ["Ag", "8f", 0, 0.2971, 0.5438], ["Sn", "4c", 0, 0.208, 0.25], ["Sn", "8f", 0, 0.4312, 0.0525]], "relaxed_in": "r²SCAN", "starting_structure": "a guess, made by putting other elements into a known structure and scaling its cell"}, "ground_state": {"method": "r²SCAN", "program": "our DFT code", "energy_above_hull_meV_per_atom": 65, "magnetic_order": "none"}, "notes_on_the_results": {"notes": ["Within 1.5 eV of the Fermi level the density of states, per eV and atom and averaged over about 0.1 eV, is highest (0.80) at +1.45 eV. Within 1.5 eV of the Fermi level it is lowest (0.18) at −0.20 eV."]}, "run_times": {"this_property": ["Our DFT code, r²SCAN single point with density of states (14 atoms, 320 k-points, 2,025-point k-mesh for the density of states): 2.3 min on 16 vCPUs (Intel Xeon)."]}}